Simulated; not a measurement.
{"formula": "Sc5Si6", "space_group": "Cmmm", "property": "orbital make-up of the electronic states", "method": {"name": "r²SCAN, with Löwdin's projections of the states", "program": "our DFT code", "known_error": "In our tests on 61 crystals, our DFT code and VASP agreed within 0.05 eV on a centre and 1 point on a share nine times in ten, but another choice of orbitals often changes a share by 10 to 60% of itself, and typically moves a centre by 0.1 eV, or by 0.3 for an early metal's d and 0.7 for a metal's p."}, "notes": ["Our DFT code projects the states on free atoms' orbitals, made orthogonal by Löwdin's method, and our own script averages over energy, so counts and shares are approximate.", "A shell's centre is the mean energy of the middle 80% of its filled states, over all its element's atoms, and its marks are the means around their 10% and 90% points. Its count includes its share of the bonds, so a formally empty shell has one too.", "Energies are from the Fermi level, and states are counted down to −17 eV. A shell may have gaps between its marks, so its centre is a mean and needn't be a level. Weight in a distant band can pull a mark far out, and the centre too.", "Densities of states are of both spins, and are converged to about 5%, except beside narrow peaks and in dips. Those at the Fermi level are averaged over about 0.1 eV, so beside a steep edge they take in its tail.", "The rest of the states lies in shells that aren't named, such as most elements' outer s, or in no orbital, as between the atoms. Most metals' empty p shells aren't projected on, so their neighbours' counts and shares take in part of that weight.", "The d shell of Sc is wide enough to take in part of the neighbours' states, so its weight in the filled states and at the Fermi level can be too high."], "values": {"filled_shells": {"Sc 3d": {"electrons_per_atom": 2.0, "centre_eV": -1.96, "lower_mark_eV": -6.2, "upper_mark_eV": -0.3}, "Si 3p": {"electrons_per_atom": 3.1, "centre_eV": -3.74, "lower_mark_eV": -8.0, "upper_mark_eV": -1.4}}, "states_at_the_fermi_level_per_eV_per_atom": 0.37, "mean_states_per_eV_per_atom_in_ranges_from_the_fermi_level": {"−1.5 to 0 eV": 0.45, "−0.3 to 0 eV": 0.41, "0 to 0.3 eV": 0.37, "0 to 1.5 eV": 0.49}, "shares_at_the_fermi_level_percent": {"Sc 3d": 70, "Si 3p": 21, "the rest": 9}, "states_at_the_fermi_level_per_eV_per_atom_of_its_element": {"Sc 3d": 0.57, "Si 3p": 0.14}}, "structure": {"cell": {"a": 3.702, "b": 26.775, "c": 3.942}, "sites": [["Sc", "2a", 0, 0, 0], ["Sc", "4i", 0, 0.3843, 0], ["Sc", "4j", 0, 0.1988, 0.5], ["Si", "4i", 0, 0.2795, 0], ["Si", "4j", 0, 0.0972, 0.5], ["Si", "4j", 0, 0.4576, 0.5]], "relaxed_in": "r²SCAN", "starting_structure": "a calculated one from the Alexandria database"}, "ground_state": {"method": "r²SCAN", "program": "our DFT code", "energy_above_hull_meV_per_atom": 29, "magnetic_order": "none"}, "notes_on_the_results": {"notes": ["Within 1.5 eV of the Fermi level the density of states, per eV and atom and averaged over about 0.1 eV, is highest (0.86) at the upper end of that range. Within 1.5 eV of the Fermi level it is lowest (0.24) at the lower end of that range."]}, "run_times": {"this_property": ["Our DFT code, r²SCAN single point with density of states (11 atoms, 900 k-points, 5,508-point k-mesh for the density of states): 44 s on 16 vCPUs (AMD EPYC)."]}}